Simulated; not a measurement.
{"formula": "SiC", "space_group": "P3m1", "property": "point defect", "of": {"defect": "P on Si's site", "site": ["Si", "1b", "1/3", "2/3", 0.6005]}, "method": {"name": "r²SCAN supercell at one k-point, searched from several starting structures in PBEsol, corrected for its size, and set against HSE06's band edges", "program": "VASP 6.6.1, with our DFT code for the band edges and the permittivity, and pydefect 0.10.1 for the correction", "known_error": "Twenty donors' levels were 0.15 eV from measured ones on average, but the seven deeper than 0.1 eV were 0.4 off and the worst 1.4; formation energies were 0.5 eV off for Schottky and Frenkel pairs, nearly all in halides, and a like calculation of neutral oxygen vacancies was 0.8 eV off."}, "notes": ["The remaining notes are on the crystal's structure and ground state.", "The gap in r²SCAN is typically 20 to 30% too narrow, by our tests."], "caution": "Some of these results are doubtful; see the notes after them.", "values": {"host_band_gap_eV": 2.63, "stable_charges": [1, 0], "transition_levels": [{"charges": "+1/0", "above_valence_band_eV": 2.58, "below_conduction_band_eV": 0.05, "kind": "shallow donor"}], "formation_energy_with_fermi_level_at_valence_band_top_eV": {"+1": -1.42, "0": 1.16}, "formation_energy_with_fermi_level_in_mid_gap_eV": -0.1, "growth_for_these_energies": {"favours_the_defect": "most", "chemical_potentials_from_elements_at_0_K_eV": {"P": 0.0, "Si": -0.6}, "in_equilibrium_with": ["elemental C", "elemental P"]}}, "measured": ["Measured on SiC (phase not stated): defect level below the conduction band 60 meV (for P, donor, hexagonal site).", "Measured on SiC (4H, P63mc): defect level below the conduction band 60 meV (for P, donor, hexagonal site).", "Measured on SiC (4H, P63mc): defect level below the conduction band 93 meV (for P, donor).", "Measured on SiC (4H, P63mc): defect level below the conduction band 53 meV (for P, donor, hexagonal site, electrical measurements)."], "structure": {"cell": {"a": 3.078, "c": 12.593}, "sites": [["Si", "1a", 0, 0, 0], ["Si", "1a", 0, 0, 0.4005], ["Si", "1b", "1/3", "2/3", 0.2001], ["Si", "1b", "1/3", "2/3", 0.6005], ["Si", "1c", "2/3", "1/3", 0.8003], ["C", "1a", 0, 0, 0.15], ["C", "1a", 0, 0, 0.5509], ["C", "1b", "1/3", "2/3", 0.3505], ["C", "1b", "1/3", "2/3", 0.7505], ["C", "1c", "2/3", "1/3", 0.9503]], "relaxed_in": "r²SCAN", "starting_structure": "a calculated one from the Materials Project"}, "ground_state": {"method": "r²SCAN", "program": "our DFT code", "energy_above_hull_meV_per_atom": 0, "magnetic_order": "none"}, "notes_on_the_results": {"notes": ["Charges from +1 to −1 were calculated, in a supercell of 120 atoms whose images lie 10.7 Å apart. There, at one mean-value k-point, away from Γ, VASP relaxed twelve defect structures with PBEsol, and then, with r²SCAN, the best at each charge that the defect held. A relaxation stops, often at its first step in the second functional, once it is predicted to gain under 4 meV more in the first or 8 meV in the second, and that gain is counted. One that runs out of steps may have up to 50 meV left. The size correction (after Kumagai and Oba) uses a static permittivity of 9.8 to 10.2 by axis. Of three sites it is on the one that is lowest at a charge of +1, by 0.08 and 0.14 eV in PBEsol. Its other charges were started only there, and on another site its levels may differ. Of the five sites that Si has, only three were calculated.", "Aligned by the mean electrostatic potential, HSE06's valence-band top lies 0.49 eV below r²SCAN's, and its conduction-band bottom 0.02 eV above r²SCAN's, whose gap is 2.12 eV with the supercell's settings. Unless it is said below, a deep level stays put while those edges move, so its depth changes by that edge's shift.", "The level (+1/0) is shallow: no deeper state of its electron was found by a search that began in PBEsol, and a hydrogen-like model with a calculated band mass of 0.36 free-electron masses binds it by roughly 0.05 eV.", "At a charge of +1, it has 4 C at 1.82 Å, where Si had 4 C at 1.89 Å.", "At a charge of −1 the extra electrons spread widely from each of the search's usual starting structures that settled in PBEsol, whose conduction band lies too low. So four distorted starting structures were relaxed again at a k-point where that band lies 0.56 eV higher. None gave a settled structure with those electrons localised in the gap. A DX centre isn't ruled out.", "With the Fermi level less than 1.42 eV above the valence-band top its energy is below zero, so it would form until it had pushed the Fermi level back.", "Only the nearest neighbours are listed, so longer bonds may be left out. HSE06 often makes so wide a gap too narrow, by a few tenths of an eV or, in the widest, by over 2 eV, so levels may lie further from one edge or both than is given, and one just inside the true gap may be missed. The edges' error also passes into the formation energies of charged states, and of those with a shallow or localised carrier.", "Another form of this crystal is 1 meV per atom lower, so this one may be unstable to a distortion that this supercell can't hold.", "The remaining notes are on the crystal's structure and ground state.", "Another structure of this formula is level with the crystal within the error of its estimate. The estimate rests on a stored DFT result in VASP's r²SCAN, shifted by a fit to the scale of our DFT code's r²SCAN. Only the shift depends on a structure that a learned potential relaxed."]}, "run_times": {"this_property": ["Our DFT code, r²SCAN single point (10 atoms, 144 k-points): 7 s on 4 vCPUs (AMD EPYC).", "Our DFT code, HSE06 single point with band energies (10 atoms, 144 k-points, bands at 1 k-point): 27 s on 16 vCPUs (AMD EPYC).", "Our DFT code, r²SCAN single point with band energies (10 atoms, 225 k-points, bands at 4 k-points): 5 s on 4 vCPUs (AMD EPYC).", "Our DFT code, r²SCAN DFPT Γ-point phonons, permittivity and Born charges with their ground state (10 atoms, 144 k-points, further k-points of its own for the field's response): 15 s on 16 vCPUs (AMD EPYC).", "pydefect, finite-size charge corrections, 11 runs: 2 to 3 s each on 4 vCPUs (AMD EPYC), summing to 30 s.", "Its runs, timed or not, include those on the perfect crystal, and any on an element, but not those behind its hull of competing phases."]}}